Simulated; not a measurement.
{"material": "amorphous SiO₂/largely crystalline HfO₂ with an oxide layer of 50% Dy and 50% Zr, at 3.6×10¹⁴ cations/cm²", "family": "thinner and thicker dipole layers between amorphous silica and largely crystalline hafnia", "design": {"dopant": "Dy", "codopant": "Zr", "share": 50, "cations": 4}, "added_cations_1e14_per_cm2": {"Dy": 1.81, "Zr": 1.81}, "method": "Learned potentials made this structure. NEP89 quenched the two films, and PET-MAD relaxed them, and then, with every mass set to 25 u, melted the middle of the stack at 5000 K, held it at 3200 K for 4.5 ps, cooled it to 1400 K in 9 ps and then to 100 K, and relaxed it. r²SCAN in our DFT code at 500 eV (PAW, Γ point, dipole correction) then relaxed it for up to 12 steps, towards 0.12 eV/Å. Atoms tagged 0 stayed where the potentials put them, and those tagged 2 moved as one body. The undoped stacks' and crystalline oxides' values were calculated beforehand in our DFT code, with the same PAW files. A threshold shift is the vacuum step of a blank, which is the same stack with a layer of HfO₂, less this stack's. The learned potential is poor for open 4f shells, so it melted Y in place of Dy, and only the DFT relaxation tells the two apart. There Dy is trivalent, with its 4f electrons held in the core, so their levels are left out of the gap. The blank's layer has as many cations as this one. What HSE06 adds to the blank is taken from a blank with eight. No cell was tested for whether bonds still join the silica to the hafnia.", "check_against_measurements": "At this dose the method failed its check. With La, Al and Y, mean shifts from the blank were 0.165 V off, where predicting no shift gives 0.166, though the three came out in the measured order. From the stack with no layer, which wasn't the check's zero, they were 0.05 V off. The measured values were interpolated or scaled from other doses, and the other elements and quantities are unchecked at this one. Measured with Dy alone, in other stacks: about −0.25 V from a 1 nm cap, of which an unknown share reached the interface (Van Elshocht et al., Journal of Vacuum Science and Technology B 27, 209, 2009). No measured shift was compared for Zr.", "limits": "There is no silicon channel, gate metal or fixed charge, and the layer was put at the interface by hand. The potentials have no explicit long-range electrostatics. PET-MAD's energies favour large dipoles more than r²SCAN's do, so it probably exaggerates differences between layers. The slab's free faces can set its gap. The melt's height is fixed by an assumed volume for each oxide, which the added thickness mostly repeats.", "note": "This is one small glass. Its step scatters from glass to glass by 0.6 to 1.2 V, depending on the layer, so only the mean of many is a prediction. A state's shares are as our DFT code divides it among the atoms, and another division would give other shares.", "caution": "Some of these results are doubtful; see the notes after them.", "zero_of_the_shifts": "The blank only adds HfO₂ to HfO₂, which should shift nothing, yet its vacuum step lies 0.21 ± 0.05 V from that of the stack with no layer, for an unknown cause. So the zero of these shifts is unsure by about that much, and those from the blank were mostly more negative than the measured ones. This layer's mean shift is negative from the blank and positive from the stack with no layer, so the calculation doesn't show which way it moves a threshold.", "threshold_shift_of_all_cells_V": {"mean": -0.064, "standard_error": 0.065, "cells": 128, "mean_from_the_stack_with_no_layer": 0.15}, "r2SCAN": {"vacuum_step_hafnia_less_silica_eV": -0.848, "slab_gap_eV": 3.874, "highest_filled_state_shares": {"Si": 0.0, "O": 0.93, "Hf": 0.04, "Zr": 0.0, "Dy": 0.03}, "lowest_empty_state_shares": {"Si": 0.01, "O": 0.5, "Hf": 0.39, "Zr": 0.09, "Dy": 0.02}, "threshold_shift_V": -1.316, "largest_force_left_eV_per_angstrom": 0.053, "dopants": {"Dy": {"effective_coordination_number": 4.94, "oxygen_bond_angstrom": 2.253, "share_of_its_oxygens_on_Si": 0.25, "share_of_its_oxygens_on_Hf": 0.83}, "Zr": {"effective_coordination_number": 4.12, "oxygen_bond_angstrom": 1.998, "share_of_its_oxygens_on_Si": 0.67, "share_of_its_oxygens_on_Hf": 0.44}}, "Si_O_Si_bridges": 43, "oxygens_on_one_Si": 10, "O_O_bonds": 0}, "structure_from_the_learned_potentials": {"cell_angstrom": [10.5, 10.5, 28.0], "elements": "Si Si O O Si O Si O O O O O Si O O O Si O O O O Si O O Si O O O O O Si O O O O O O Si O O Si O O O Si O O O O O O Si O Si O O O Si O Si Si O Si Si Si Si Si O Si O Si O O O O Hf O Hf O O Hf O O Hf Hf Hf O Hf Hf O Hf O O O O O O O O Hf Hf O O O Hf Hf O Hf O O O O O Hf O O Hf Hf O O O Hf O O O O O Hf O O O Hf Hf O O O O Hf Hf Hf O O O O Zr O O O O Dy O Dy Zr O O", "tags": "11101100101010010100111100111001100011101110011100100000011110100000011022212222111112112111122221212221221222112112221111211121112221221121212111111111111", "positions_angstrom": [[9.772, 7.417, 11.806], [9.981, 4.58, 11.378], [9.402, 7.537, 10.196], [8.092, 8.083, 7.828], [0.206, 2.811, 9.149], [0.418, 8.481, 12.119], [3.524, 4.917, 7.853], [3.116, 3.634, 6.909], [2.791, 8.729, 10.445], [4.098, 6.416, 5.361], [4.25, 3.056, 11.447], [0.769, 2.7, 5.932], [1.311, 0.13, 14.094], [2.774, 8.664, 6.331], [2.64, 6.227, 7.494], [7.453, 1.377, 9.923], [5.498, 5.743, 5.994], [0.196, 4.236, 9.951], [1.29, 6.825, 5.406], [4.812, 10.078, 5.925], [5.331, 8.969, 9.83], [4.76, 3.576, 10.015], [0.046, 5.962, 11.995], [4.02, 0.436, 10.981], [6.309, 0.128, 6.12], [5.06, 5.32, 7.5], [3.257, 6.477, 12.805], [5.098, 6.827, 14.719], [3.538, 4.446, 9.39], [6.863, 2.955, 7.563], [2.055, 2.389, 6.888], [5.131, 2.229, 9.169], [1.856, 1.008, 15.364], [10.346, 6.828, 7.747], [1.585, 2.335, 8.446], [8.13, 5.674, 8.841], [0.819, 0.979, 12.781], [7.371, 0.717, 11.413], [6.141, 1.404, 12.305], [6.619, 6.899, 5.937], [10.207, 1.737, 11.905], [10.404, 1.676, 10.282], [6.84, 7.009, 10.628], [3.594, 10.123, 8.36], [2.75, 7.057, 6.1], [8.372, 4.86, 11.285], [6.089, 4.472, 10.082], [7.21, 9.6, 11.449], [6.418, 1.572, 5.36], [9.166, 7.465, 5.506], [8.736, 1.095, 12.194], [3.431, 10.082, 6.754], [10.021, 4.987, 5.995], [7.791, 7.989, 6.22], [2.642, 0.963, 6.39], [6.151, 4.342, 5.386], [6.517, 0.387, 7.704], [4.837, 6.635, 13.142], [2.408, 9.535, 13.66], [3.904, 9.73, 9.877], [4.476, 1.568, 12.043], [9.66, 3.036, 7.915], [7.291, 5.5, 10.241], [9.029, 7.041, 8.667], [10.364, 6.546, 6.136], [6.956, 3.012, 5.93], [6.589, 1.735, 8.59], [8.534, 3.008, 5.533], [9.867, 3.431, 6.341], [10.262, 3.303, 12.323], [6.161, 8.386, 11.082], [7.341, 9.453, 5.667], [5.992, 7.347, 22.634], [8.384, 9.096, 20.626], [3.184, 0.346, 22.581], [3.224, 2.583, 15.106], [5.662, 2.097, 20.823], [9.801, 0.343, 21.112], [5.991, 0.348, 22.634], [3.134, 9.098, 20.624], [0.283, 0.206, 17.024], [8.059, 3.655, 14.117], [4.269, 0.344, 19.046], [3.127, 2.021, 18.606], [3.115, 5.444, 18.532], [7.135, 9.096, 22.211], [10.496, 9.993, 14.838], [8.293, 2.081, 18.382], [4.55, 7.347, 21.107], [9.34, 9.038, 16.749], [3.28, 9.207, 18.358], [4.414, 5.476, 17.028], [1.466, 5.97, 17.539], [5.662, 5.596, 20.822], [3.134, 2.098, 20.625], [0.742, 0.344, 22.637], [3.134, 5.6, 20.625], [7.532, 0.225, 14.611], [8.432, 3.848, 22.586], [8.104, 5.519, 18.351], [1.887, 5.594, 22.212], [5.991, 3.848, 22.636], [0.412, 9.096, 20.824], [1.473, 8.793, 17.378], [7.136, 5.596, 22.212], [1.887, 2.095, 22.212], [7.035, 3.824, 18.662], [7.136, 2.096, 22.212], [0.742, 3.845, 22.64], [3.182, 3.847, 22.58], [8.676, 7.568, 13.041], [1.881, 0.573, 18.146], [8.383, 2.098, 20.628], [5.618, 7.162, 16.626], [1.742, 3.774, 15.596], [3.183, 7.347, 22.583], [9.799, 7.344, 21.112], [4.55, 3.848, 21.108], [5.244, 3.298, 14.975], [1.853, 3.632, 18.45], [10.003, 2.121, 16.926], [5.66, 3.745, 17.128], [0.411, 5.595, 20.825], [5.94, 5.562, 12.725], [3.865, 7.318, 18.985], [9.555, 7.266, 18.966], [0.411, 2.095, 20.827], [6.946, 2.218, 14.608], [4.386, 3.79, 18.971], [4.079, 2.261, 16.87], [0.743, 7.345, 22.637], [1.888, 9.094, 22.211], [9.799, 3.844, 21.113], [9.647, 0.328, 18.8], [8.432, 7.347, 22.586], [8.433, 0.345, 22.584], [9.54, 5.647, 16.737], [0.058, 7.373, 17.332], [4.551, 0.348, 21.109], [0.412, 4.014, 17.106], [5.662, 9.098, 20.821], [7.033, 0.64, 18.526], [8.383, 5.599, 20.627], [9.595, 3.968, 18.856], [8.53, 9.109, 14.678], [4.628, 8.848, 16.983], [6.892, 7.198, 18.302], [5.149, 8.1, 12.334], [7.347, 7.79, 15.512], [7.837, 9.237, 18.514], [6.896, 5.286, 16.508], [7.434, 5.697, 14.271], [2.36, 8.174, 12.264], [7.198, 2.419, 16.557], [3.734, 1.545, 13.445]]}, "structure_after_r2SCAN": {"cell_angstrom": [10.5, 10.5, 28.0], "elements": "Si Si O O Si O Si O O O O O Si O O O Si O O O O Si O O Si O O O O O Si O O O O O O Si O O Si O O O Si O O O O O O Si O Si O O O Si O Si Si O Si Si Si Si Si O Si O Si O O O O Hf O Hf O O Hf O O Hf Hf Hf O Hf Hf O Hf O O O O O O O O Hf Hf O O O Hf Hf O Hf O O O O O Hf O O Hf Hf O O O Hf O O O O O Hf O O O Hf Hf O O O O Hf Hf Hf O O O O Zr O O O O Dy O Dy Zr O O", "tags": "11101100101010010100111100111001100011101110011100100000011110100000011022212222111112112111122221212221221222112112221111211121112221221121212111111111111", "positions_angstrom": [[9.782, 7.342, 11.784], [10.012, 4.518, 11.37], [9.427, 7.515, 10.184], [8.092, 8.083, 7.828], [0.203, 2.788, 9.14], [0.404, 8.422, 12.12], [3.524, 4.917, 7.853], [3.116, 3.634, 6.909], [2.767, 8.655, 10.391], [4.098, 6.416, 5.361], [4.268, 2.992, 11.416], [0.769, 2.7, 5.932], [1.321, -0.019, 13.979], [2.774, 8.664, 6.331], [2.64, 6.227, 7.494], [7.456, 1.362, 9.91], [5.498, 5.743, 5.994], [0.225, 4.206, 9.941], [1.29, 6.825, 5.406], [4.812, 10.078, 5.925], [5.308, 8.833, 9.771], [4.766, 3.549, 9.994], [0.095, 5.904, 11.962], [4.088, 0.348, 10.904], [6.309, 0.128, 6.12], [5.06, 5.32, 7.5], [3.269, 6.338, 12.746], [5.168, 6.588, 14.623], [3.552, 4.45, 9.393], [6.863, 2.955, 7.563], [2.055, 2.389, 6.888], [5.115, 2.206, 9.134], [1.874, 0.839, 15.257], [10.346, 6.828, 7.747], [1.585, 2.335, 8.446], [8.13, 5.674, 8.841], [0.833, 0.868, 12.689], [7.378, 0.654, 11.374], [6.148, 1.333, 12.263], [6.619, 6.899, 5.937], [10.215, 1.672, 11.867], [10.378, 1.636, 10.241], [6.879, 6.964, 10.608], [3.594, 10.123, 8.36], [2.75, 7.057, 6.1], [8.406, 4.801, 11.265], [6.121, 4.405, 10.027], [7.189, 9.544, 11.38], [6.418, 1.572, 5.36], [9.166, 7.465, 5.506], [8.739, 1.033, 12.159], [3.431, 10.082, 6.754], [10.021, 4.987, 5.995], [7.791, 7.989, 6.22], [2.642, 0.963, 6.39], [6.151, 4.342, 5.386], [6.517, 0.387, 7.704], [4.855, 6.492, 13.052], [2.44, 9.393, 13.555], [3.905, 9.634, 9.84], [4.49, 1.486, 11.965], [9.66, 3.036, 7.915], [7.304, 5.448, 10.24], [9.029, 7.041, 8.667], [10.364, 6.546, 6.136], [6.956, 3.012, 5.93], [6.589, 1.735, 8.59], [8.534, 3.008, 5.533], [9.867, 3.431, 6.341], [10.3, 3.232, 12.3], [6.15, 8.314, 11.04], [7.341, 9.453, 5.667], [6.063, 7.064, 22.43], [8.455, 8.812, 20.422], [3.255, 0.063, 22.377], [3.248, 2.423, 14.958], [5.734, 1.813, 20.619], [9.872, 0.06, 20.908], [6.062, 0.064, 22.43], [3.206, 8.814, 20.42], [0.343, -0.05, 16.867], [8.066, 3.506, 13.98], [4.337, 0.063, 18.842], [3.191, 1.726, 18.409], [3.145, 5.146, 18.342], [7.206, 8.812, 22.007], [10.507, 9.827, 14.698], [8.344, 1.812, 18.192], [4.621, 7.063, 20.903], [9.407, 8.792, 16.594], [3.31, 8.943, 18.167], [4.407, 5.177, 16.818], [1.479, 5.697, 17.415], [5.734, 5.312, 20.618], [3.205, 1.814, 20.421], [0.813, 0.06, 22.433], [3.205, 5.316, 20.421], [7.531, 0.032, 14.475], [8.503, 3.564, 22.382], [8.153, 5.257, 18.183], [1.958, 5.31, 22.008], [6.062, 3.564, 22.432], [0.483, 8.812, 20.62], [1.518, 8.512, 17.17], [7.208, 5.312, 22.008], [1.958, 1.811, 22.008], [7.093, 3.559, 18.508], [7.207, 1.812, 22.008], [0.813, 3.561, 22.436], [3.254, 3.563, 22.376], [8.665, 7.425, 12.992], [1.941, 0.271, 17.996], [8.455, 1.814, 20.424], [5.59, 6.917, 16.578], [1.756, 3.607, 15.389], [3.255, 7.064, 22.379], [9.87, 7.061, 20.908], [4.622, 3.564, 20.904], [5.289, 3.106, 14.797], [1.917, 3.333, 18.218], [10.05, 1.863, 16.758], [5.708, 3.494, 16.973], [0.483, 5.311, 20.621], [5.95, 5.442, 12.562], [3.971, 7.028, 18.732], [9.617, 6.997, 18.762], [0.482, 1.811, 20.623], [6.982, 2.041, 14.442], [4.445, 3.51, 18.782], [4.128, 2.02, 16.68], [0.814, 7.061, 22.433], [1.959, 8.81, 22.007], [9.871, 3.561, 20.909], [9.709, 0.058, 18.63], [8.504, 7.063, 22.383], [8.504, 0.062, 22.381], [9.568, 5.39, 16.528], [0.099, 7.098, 17.119], [4.622, 0.064, 20.905], [0.444, 3.763, 16.916], [5.733, 8.814, 20.617], [7.102, 0.361, 18.302], [8.455, 5.315, 20.423], [9.656, 3.716, 18.665], [8.513, 8.92, 14.606], [4.624, 8.635, 16.768], [6.916, 6.925, 18.202], [5.15, 7.992, 12.293], [7.326, 7.632, 15.491], [7.908, 8.948, 18.323], [6.918, 5.064, 16.386], [7.398, 5.53, 14.182], [2.346, 8.016, 12.19], [7.242, 2.197, 16.391], [3.683, 1.374, 13.316]]}, "notes_on_the_results": {"known_limit": "Where our DFT code holds a lanthanide's 4f shell in the core, it uses pslibrary's PAW files with an added f projector. That projector was set by agreement with VASP, so a repeat in VASP isn't wholly independent. "}, "run_times": ["melt and quench of 2 cells with the learned potential PET-MAD, 64 runs (155 atoms): 1,913 to 5,503 s each on 4 vCPUs (AMD EPYC, Intel Xeon).", "r²SCAN relaxation in our DFT code, 128 runs (155 atoms): 96 to 713 s each on 16 vCPUs (AMD EPYC, Intel Xeon).", "HSE06 single point in our DFT code, 4 runs (155 atoms): 552 to 812 s each on 16 vCPUs (AMD EPYC)."]}